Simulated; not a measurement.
{"formula": "Mo2CrGe", "space_group": "P4_2/mmc", "property": "magnetocrystalline anisotropy and orbital moments", "method": {"name": "r²SCAN with spin–orbit coupling, in the projected form, by second variation, summed by tetrahedra", "program": "dft", "known_error": "On 20 ferromagnetic metals in our tests, given their measured structures and orders, it had the measured easy direction for 16 and the anisotropy constant within a factor of two for 10, but another order can reverse its sign. r²SCAN has no unique form for spins that can tilt. On 60 random magnets with small cells, in the DFT code but with smearing, older PAW data and coarser k-meshes, the spin–orbit part in its multicollinear form, which we trust less, differed from the projected form's by a median of 21%, and had the other sign for 6. In the projected form, second variation came within 10% of self-consistent runs for 56 of the 58 of those that had both."}, "notes": ["The anisotropy is for 0 K, and includes the dipolar energy. We haven't tested the orbital moments against measurements.", "The remaining notes are on the crystal's structure and ground state.", "r²SCAN puts the magnetic metals Cr, Fe and Co too low in energy beside many of their compounds, so one that has been made can seem unstable, most of all where that element is among its competing phases.", "r²SCAN can give a metal moments that are too large, or that the real one lacks, and can choose the wrong order."], "structure": {"cell": {"a": 4.922, "c": 4.792}, "sites": [["Mo", "4j", 0.253, 0, 0], ["Cr", "2f", 0.5, 0.5, 0.25], ["Ge", "2c", 0, 0.5, 0]], "relaxed_in": "r²SCAN", "starting_structure": "a calculated one from the Open Quantum Materials Database"}, "values": {"anisotropy_constant_MJ_per_m3": -0.22, "anisotropy_energy_meV_per_magnetic_atom": -0.079, "easy_plane_at_right_angles_to": "c", "direction_is_clear_of_the_k_point_error": true, "orbital_moments_μB": {"spins along c": {"Cr": 0.005}, "spins along a": {"Cr": 0.0}}}, "ground_state": {"method": "r²SCAN", "program": "dft", "energy_above_hull_meV_per_atom": 48, "magnetic_order": "antiferromagnetic"}, "notes_on_the_results": {"notes": ["In the calculated order, spins are opposed in all of the Cr–Cr pairs at 2.40 Å. The real crystal's pattern can be another.", "Spin–orbit coupling is added to the collinear state by second variation. In r²SCAN the spin moments within atomic spheres are Cr ±2.42 μB.", "The spins lie in the plane at right angles to c. Along c they cost 0.079 meV per magnetic atom more, so K = −0.218 MJ/m³, to within about 0.035 from the k-points and how they are summed.", "In meV per magnetic atom, the energy along a less that along c is made of −0.007 from spin–orbit coupling in second variation with smearing, +0.000 from removing the smearing and −0.071 from the dipolar fields between the atoms (without a sample's shape). Half the change in each element's spin–orbit energy is Mo +0.012, Cr +0.005, Ge −0.019. That splits what two elements cause together equally between them, and would add up to the first part if second order were exact. Here the shares add up to −0.003, which is far from it, so they are at best a rough guide to which element causes the anisotropy.", "Orbital moments are means over a site's atoms, projected on orthogonalised (Löwdin) atomic orbitals, in second variation, and positive where parallel to the atom's spin.", "The dipolar part is summed over the spin density of the run without spin–orbit coupling. It leaves out each atom's field on itself, taking an atom to be all the points that lie nearest to it. With touching spheres as the atoms, it would be −0.076 meV per magnetic atom, in place of −0.071.", "In its projected form, r²SCAN sees the spin density only along the direction that is being tested, so a tilt of the spins away from that direction has no exchange field.", "By the DFT code's own check, second variation's spin–orbit part may be off even in sign, through terms of higher order in the coupling or too coarse a k-mesh.", "The finest k-mesh has 11,664 points. The directions' energies are summed on it by tetrahedra, which have no smearing but converge more slowly with the k-mesh. The density, the spin and orbital moments and the elements' shares have a Gaussian smearing of 0.1 eV. The PAW data and the cutoff, of 528 eV, are the defaults of the DFT code."]}, "run_times": {"this_property": ["r²SCAN single point (8 atoms, 432 k-points, spin-polarised): 53 s on 4 vCPUs (Intel Xeon).", "NumPy and SciPy, dipolar sum over the spin density: 6 s on 4 vCPUs (Intel Xeon).", "r²SCAN single point with force-theorem magnetic anisotropy, continued from the converged state, 2 runs (8 atoms, 432 k-points, spin-polarised): 8.7 min (3,456-point k-mesh for the non-self-consistent bands) and 20 min (11,664-point k-mesh for the non-self-consistent bands) on 4 vCPUs (Intel Xeon).", "Together these used 2.0 vCPU-hours."]}}